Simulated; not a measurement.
{"formula": "CoV2S4", "space_group": "C2/m", "property": "relaxed structure and formation energy", "method": {"name": "r²SCAN", "program": "dft", "known_error": "On magnetic metals in our tests, it missed measured formation enthalpies by 0.08 eV per atom and volumes by 2% on average. Its competing phases and elements may have used any of our builds. Put on one zero, their energies agreed within 0.13 meV per atom in nine of ten, but about one magnetic run in fifty ended in another state."}, "notes": ["A learned potential took the relaxation's first steps, and DFT finished it. No distortion of lower symmetry was looked for, except any that an order of spins or orbitals brings, so the crystal may be unstable against one.", "The hull is built from a list of measured and predicted phases of these elements, in the same method. Most of those were relaxed by a learned potential and then loosely by DFT, which in a few left the potential's cell as it was.", "In our tests the cohesive energies of 22 transition metals missed by 0.4 eV per atom on average, and a compound carries its elements' errors in proportion.", "A label such as S1 counts that element's sites, in the structure's order.", "Our list of phases has no other structure of this formula, so none was compared.", "r²SCAN can give a metal moments that are too large, or that the real one lacks, and can choose the wrong order."], "caution": "Some of these results are doubtful; see the notes after them.", "structure": {"cell": {"a": 12.455, "b": 3.465, "c": 5.883, "beta": 116.81}, "sites": [["Co", "2a", 0, 0, 0], ["V", "4i", 0.2589, 0, 0.2915], ["S", "4i", 0.117, 0, 0.4502], ["S", "4i", 0.3641, 0, 0.0228]], "relaxed_in": "r²SCAN", "before_relaxation": {"source": "a calculated one from the Materials Project", "space_group": "C2/m", "cell": {"a": 12.239, "b": 3.262, "c": 5.812, "beta": 116.63}, "sites": [["Co", "2a", 0, 0, 0], ["V", "4i", 0.2569, 0, 0.311], ["S", "4i", 0.108, 0, 0.4484], ["S", "4i", 0.3628, 0, 0.0202]]}}, "values": {"formation_energy_eV_per_atom": -1.02, "energy_above_hull_meV_per_atom": 30, "cohesive_energy_eV_per_atom": 4.72, "band_gap_eV": 0.0, "states_at_fermi_level_per_eV_per_atom": 0.06, "unenhanced_sommerfeld_coefficient_mJ_per_K2_per_mol_of_atoms": 0.14, "density_g_per_cm3": 4.24, "volume_Å3_per_atom": 16.19, "magnetic_order": "ferrimagnetic", "kind_of_order_is_decided_in_this_method": true, "net_moment_μB_per_formula_unit": 1.0, "dimensions_of_bonding": 3, "is_polar": false, "nearest_neighbours_Å": {"V–S": 2.34, "Co–S": 2.38}, "neighbours": {"Co": "6 S (2 at 2.38 and 4 at 2.47 Å) and 2 V at 2.89 Å [CoS₆ octahedron]", "V": "6 S at 2.34 to 2.49 Å, 1 Co at 2.89 Å and 2 V at 3.09 Å [VS₆ octahedron, angles 81 to 98°]", "S1": "3 V (1 at 2.34 and 2 at 2.36 Å) and 1 Co at 2.38 Å", "S2": "3 V (1 at 2.47 and 2 at 2.49 Å) and 2 Co at 2.47 Å"}, "shortest_distances_of_other_pairs_Å": {"Co–Co": 3.47}, "lowest_mixture_of_other_formulas": [{"formula": "V3S4", "space_group": "C2/m", "share_of_atoms": 0.667, "formation_energy_eV_per_atom": -1.304, "structure_is_from": "the Materials Project"}, {"formula": "Co3S4", "space_group": "Fd-3m", "share_of_atoms": 0.333, "formation_energy_eV_per_atom": -0.541, "structure_is_from": "the Materials Project"}], "energy_above_that_mixture_meV_per_atom": 30}, "notes_on_the_results": {"notes": ["The states at the Fermi level are averaged over about 0.1 eV. Its bands overlap so little that this average may be what gives it most of them, so they and the Sommerfeld coefficient are only rough.", "Through its 6 S, Co shares faces with 2 V, edges with 2 Co, and corners with 12 V. Through its 6 S, V shares a face with 1 Co, edges with 6 V, and corners with 6 Co.", "The formation energy is relative to ferromagnetic fcc Co (lower in r²SCAN than its usual form), bcc V and orthorhombic S₈.", "It has no gap, as the valence and conduction bands overlap, by at least 0.14 eV.", "Its bands, in r²SCAN, touch or overlap only slightly, and that functional can close a real gap."]}, "run_times": {"relaxation_and_ground_state": ["r²SCAN single point, 3 runs (7 atoms): from 9 s (432 k-points, light settings) to 13 s (96 k-points, spin-polarised) on 4 vCPUs (AMD EPYC), summing to 33 s.", "r²SCAN single point, 34 runs (spin-polarised): from 5 s (7 atoms, 432 k-points, light settings) to 17 s (7 atoms, 972 k-points) on 16 vCPUs (AMD EPYC), summing to 6.0 min.", "r²SCAN relaxation, 7 runs (spin-polarised): from 9 s (7 atoms, 384 k-points, 2 steps) to 26 s (14 atoms, 180 k-points, 7 steps) on 16 vCPUs (AMD EPYC), summing to 2.1 min.", "r²SCAN single point with band energies, 5 runs (7 atoms, 972 k-points, spin-polarised): from 15 s (bands at 39 k-points) to 24 s (bands at 541 k-points) on 16 vCPUs (AMD EPYC), summing to 97 s.", "Together these used 2.6 vCPU-hours."]}}